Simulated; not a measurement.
{"formula": "MgTe", "space_group": "P6_3/mmc", "property": "surface energy and band edges", "of": {"face": "(1 0 -1 2)", "termination": "Te, with 2 Mg at 0.41 Å beneath it as cut"}, "method": {"name": "r²SCAN+rVV10 on a slab, with HSE06 for the band edges that are marked so", "program": "dft", "known_error": "In our tests on ten faces, ionisation energies were on average 0.4 eV off in HSE06 and 0.8 in r²SCAN, and up to 1.1 and 1.7 too low (MgO), and seven faces' affinities 0.3 and 0.4 eV off on average, and up to 0.9 and 1.2; the surface energy is untested."}, "notes": ["The band edges are the crystal's own, and leave out the face's states in the gap.", "The cut breaks 14.4 Mg–Te (2.96 Å) bonds per nm², for the two new faces together.", "The slab is bare and stoichiometric. A learned potential (PET-OMat) chose its cut and starting positions, from which r²SCAN+rVV10 relaxed it, with its middle held. A reconstruction may have been missed.", "The remaining notes are on the crystal's structure and ground state.", "The gap in r²SCAN+rVV10 is typically 20 to 30% too narrow, by our tests.", "With spin–orbit coupling a gap in r²SCAN+rVV10 is usually too narrow, so it needn't be nearer the real one than the gap without."], "caution": "The crystal's structure or ground state is in some doubt; see the notes after the results.", "structure": {"cell": {"a": 4.191, "c": 6.839}, "sites": [["Mg", "2a", 0, 0, 0], ["Te", "2c", "1/3", "2/3", 0.25]], "relaxed_in": "r²SCAN+rVV10", "starting_structure": "a calculated one from the Open Quantum Materials Database", "slab": {"atoms": 36, "thickness_A": 22.4, "surface_cell": {"a": 4.19, "b": 9.97, "gamma": 90.0}}}, "values": {"surface_energy_J_per_m2": 0.55, "ionisation_energy_eV": 5.14, "electron_affinity_eV": 3.76, "ionisation_energy_hse06_eV": 5.28, "electron_affinity_hse06_eV": 3.77, "gap_at_face_eV": 1.25, "filled_surface_states_above_valence_top_eV": 0.13, "tensile_surface_stress_averaged_over_directions_N_per_m": 0.9, "outer_atoms_move_out_from_slab_middle_A": {"Te": 0.06}}, "ground_state": {"method": "r²SCAN+rVV10", "program": "dft", "energy_above_hull_meV_per_atom": 23, "magnetic_order": "none"}, "notes_on_the_results": {"notes": ["The values leave out spin–orbit coupling, which takes the crystal's gap from 1.38 to 1.13 eV, and can move both band edges.", "The remaining notes are on the crystal's structure and ground state.", "The crystal lies 23 meV per atom above another structure of this formula, a measured one (COD 1538744) in space group P6_3mc."]}, "run_times": {"this_property": ["The learned potential PET-OMat, first guess at the structure, which DFT may not use (4 atoms): 11 s on 4 vCPUs (AMD EPYC).", "The learned potential PET-OMat, screening and relaxations of candidate slabs, 3 runs (at most 128 atoms): from 18 s (1 face) to 2.1 min (13 faces) on 16 vCPUs, summing to 2.9 min.", "r²SCAN+rVV10 relaxation in a fixed cell, 6 runs (cell with vacuum): from 9 s (16 atoms, 12 k-points, 5 steps) to 32 s (48 atoms, 6 k-points, 4 steps) on 16 vCPUs (AMD EPYC), summing to 1.8 min.", "r²SCAN+rVV10 single point, 4 runs (cell with vacuum): from 7 s (24 atoms, 15 k-points) to 31 s (48 atoms, 6 k-points) on 16 vCPUs, summing to 71 s.", "r²SCAN+rVV10 single point, 8 runs: from 8 s (4 atoms, 105 k-points) to 47 s (32 atoms, 4 k-points, cell with vacuum) on 4 vCPUs (AMD EPYC), summing to 2.6 min.", "r²SCAN+rVV10 single point with band energies, 3 runs (cell with vacuum): from 15 s (24 atoms, 15 k-points, bands at 26 k-points) to 49 s (48 atoms, 6 k-points, bands at 14 k-points) on 16 vCPUs (AMD EPYC), summing to 99 s.", "r²SCAN+rVV10 single point with band energies, 2 runs (4 atoms, bands at 1 k-point): 7 s (75 k-points) and 8 s (196 k-points) on 4 vCPUs (AMD EPYC).", "HSE06 single point with band energies (4 atoms, 196 k-points, bands at 2 k-points): 11 s on 16 vCPUs (AMD EPYC).", "HSE06 single point, 3 runs (cell with vacuum): from 81 s (16 atoms, 6 k-points) to 15 min (32 atoms, 4 k-points) on 16 vCPUs (AMD EPYC), summing to 21 min.", "Together these used 7.9 vCPU-hours.", "These runs were for 3 cuts of its faces together."]}}